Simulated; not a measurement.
{"fragment": "Al(CH3)3", "formula": "AlC3H9", "covered_by": "Al*, 6 in the cell, or 5.4 a nm²", "face": "Mo(321)", "about": "Part of a network of reactions for the thermal atomic layer deposition of Mo on itself. The slab was cut from the crystal at rev-vdW-DF2's lattice (a = 3.149 Å), and is 8.2 Å thick, with its lowest 45% of atoms held. It has narrow (110) terraces, between close-packed steps. In rev-vdW-DF2's tests of this slab with Cl, CO and an adatom, a finer k-mesh than the energies' moved an energy of adsorption by up to 0.02 eV (0.9%), a wider cell (where the site was the same) by 0.010 eV (0.5%), and more held layers by 0.007 eV (0.4%), where the percentages are of those energies' mean size.", "method": "Plane-wave PAW DFT in our DFT code. rev-vdW-DF2 made the structures and vibrations, from starts that learned potentials proposed, and r²SCAN+rVV10, optB88-vdW and RPBE are single points on those structures. optB88-vdW is close kin to rev-vdW-DF2, so their agreement shows little. RPBE has no dispersion, so it binds large fragments too weakly, to the slab and to each other. A star marks what is adsorbed. Energies are electronic, with no zero-point energy unless they say so. PET-MAD ran with D3 dispersion. The slab is Mo66, with its lowest 30 atoms held, in a cell of 1.11 nm² by 27.5 Å, with a dipole correction. Its k-mesh is 2×2 shifted for structures and 3×3 for energies, which are extrapolated from a Gaussian smearing of 0.2 eV. Each energy had a search for lower electronic states. rev-vdW-DF2's also tested for a magnet, and the other methods have spin only where it found one. In a bond or a structure the slab's atoms are marked (s) and the layer's (l), and z is from the slab's highest atom under the layer alone. Atoms count as bonded within 1.22 times the sum of their covalent radii plus 0.1 Å, and hollows of different stacking aren't told apart. Wavenumbers are with the slab held still, so by the reduced mass the stretch of a bond to one of its atoms is too low, by up to about half where that atom is much the lighter. The layer is held still too, so the stretch of a heavy atom's bond to one of its light atoms can be several times too low. The layer serves as the surface. Its atoms stay near their places in the lowest arrangement found in which all touch the slab, and none of the slab's moves by over about 1.8 Å. Each energy is taken against that layer alone. Whatever the equation names is added to the whole layer. Whether such a layer would form, or last at a process's temperature, isn't tested here.", "the_layer_alone_in_rev-vdW-DF2": {"copies_by_their_bonds": {"Al to 6 Mo": 6}, "contacts_of_bonding_length_between_copies": {"Al–Al": 6}}, "known_errors": ["Against 9 binding energies of H, O and small molecules on Ru, Rh and Ir, derived from measurements, the mean absolute error was 0.33 eV (29% of the mean size) in rev-vdW-DF2, 0.49 (43%) in r²SCAN+rVV10, 0.33 (29%) in optB88-vdW and 0.29 (25%) in RPBE. In rev-vdW-DF2, all of them were too strong. RPBE's error is mostly that of NH₃ and two alkanes, which it binds too weakly or not at all. In rev-vdW-DF2, 7 differences between them of over 0.2 eV (0.61 on average) were 25% off, and 100% had the right sign. So rev-vdW-DF2 missed our pass mark (0.2 eV and 25%, with differences under 50% off and 85% right in sign). Trends between faces are barely tested. No measured case had a halogen, a precursor or a large ligand, or was on Mo or a compound.", "In all 26 whole reactions that were checked against tabulated enthalpies (of metal halides, carbonyls and RuO₄), all four methods put the way from the gaseous precursor to the film too far uphill, by a mean 1.6 to 1.9 eV a molecule (47% to 57% of the mean size). Their spread doesn't show this error, and how it's shared among the steps is unknown.", "That check is of clean faces. Among spectators only two values were checked, water's binding among O on Ru and CO's barrier to burning among O on Rh (with 0.44 of a layer, against the measured 0.5), and the mean absolute error was 0.18 eV (20% of the mean size) in rev-vdW-DF2, 0.33 (37%) in r²SCAN+rVV10, 0.18 (21%) in optB88-vdW and 0.27 (30%) in RPBE. These are too few for a pass.", "A lower arrangement may exist. A fragment that is no step's reactant has seldom had such a start.", "Of 161 random states and tops on covered faces, a search twice as long from another seed found one lower by over 0.1 eV for 29 (18%), by 1.12 eV at most, and only a higher one for 25. It found one for 1 of the 2 that had none.", "In 14 random cases with no spin in the narrower cells, VASP's r²SCAN+rVV10 gave the saddles' heights over their two ends within 0.008 eV of this program's on average (1.0% of their mean size), and 0.04 eV at worst."], "search": "The learned potential PET-MAD relaxed 112 starts, and then 64 changes to the lowest. The starts brought the free molecule down onto the layer, and as that could bond its centre to the surface, 48 more were docked. Another learned potential relaxed the lowest again, with more starts. DFT relaxed 4 of the proposed structures.", "reaction": "Al(CH3)3(g) → Al(CH3)3*", "its_energy_eV": {"covered": {"rev-vdW-DF2": -1.62, "r²SCAN+rVV10": -1.85, "optB88-vdW": -1.52, "RPBE": -0.36, "range": "1.49 eV, 111% of their mean size (0.33 eV without RPBE)", "signs": "agree"}, "clean": {"rev-vdW-DF2": -2.46, "r²SCAN+rVV10": -2.84, "optB88-vdW": -2.37, "RPBE": -1.29}}, "rise_from_the_clean_face_eV": {"rev-vdW-DF2": 0.84, "r²SCAN+rVV10": 0.99, "optB88-vdW": 0.85, "RPBE": 0.93, "range": "0.15 eV, 17% of their mean size (0.15 eV without RPBE)", "signs": "agree"}, "in_rev-vdW-DF2": {"bonded": "Al to 1 Al and 3 Mo; C to 1 Mo (×2)", "bonded_on_the_clean_face": "Al to 4 Mo; C to 1 Mo (×2)", "bonds_to_the_slab_Å": {"Al1–Mo(s)": [2.81, 2.83, 2.83], "Al1–Al(l)": [3.09], "C6–Mo(s)": [2.45], "C10–Mo(s)": [2.48]}, "own_bonds_Å": {"Al1–C2": 2.01, "Al1–C6": 2.09, "Al1–C10": 2.09}, "bader_charge_e": -0.23, "bader_charges_e": {"Al1": 1.91, "C2": -0.68, "C6": -0.7, "C10": -0.71}, "work_function_eV": {"the_layer_alone": 4.58, "with_it": 4.38}, "wavenumbers_cm-1": "84 114 116 150 168 175 183 196 236 246 287 303 413 430 490 498 564 613 624 646 656 1163 1169 1181 1323 1343 1367 1375 1385 1394 2743 2784 2886 2920 2928 2953 2973 2995 3000", "structure_Å": "Al1 0.00 0.00 1.95; C2 -0.86 -0.97 3.49; H3 -1.94 -0.76 3.60; H4 -0.74 -2.07 3.50; H5 -0.37 -0.60 4.41; C6 -0.48 1.94 2.55; H7 -1.50 1.72 2.90; H8 -0.55 2.99 2.17; H9 0.21 2.03 3.41; C10 1.98 -0.45 2.48; H11 3.03 -0.43 2.12; H12 2.00 0.19 3.38; H13 1.80 -1.49 2.77; Mo(s) -0.88 -0.20 -0.70; Mo(s) 0.14 2.20 0.19; Mo(s) 2.14 0.38 0.14; Al(l) -1.08 -2.68 0.85"}, "doubts": ["Some of these results are doubtful; see the notes after them."], "notes_on_the_results": {"doubts": ["In rev-vdW-DF2 1 of 4 starts of Al(CH3)3* didn't stay as they were. The lowest of those became Al(CH3)* + 2 CH3*, 0.68 eV below the given state, which may be short-lived.", "On PET-MAD 27 of 112 starts of Al(CH3)3* broke up, so it may split as it lands. Its state is only the lowest that stayed whole.", "In rev-vdW-DF2 1 of 5 starts of Al(CH3)3* on the clean face didn't stay as they were. The lowest of those became Al(CH3)2* + CH3*, 0.77 eV below the given state, which may be short-lived."]}, "run_times": ["a search for a fragment's layers with the learned potential PET-MAD (90 atoms): 1,869 s on 16 vCPUs (AMD EPYC).", "anneals by molecular dynamics, and relaxations with a learned potential, and not DFT (72 atoms): 137 s on one shared H100.", "relaxations with a learned potential, and not DFT, 2 runs (72 to 85 atoms): 1 to 35 s each on one shared H100.", "rev-vdW-DF2 relaxation of a slab in our DFT code, 6 runs (72 to 85 atoms): 75 to 534 s each on 16 vCPUs (AMD EPYC, Intel Xeon).", "rev-vdW-DF2 single point on a slab in our DFT code, with a search for lower electronic states, 5 runs (72 to 85 atoms): 32 to 1,205 s each on 16 vCPUs (AMD EPYC, Intel Xeon).", "a search for a fragment's poses with the learned potential PET-MAD (85 atoms): 832 s on 16 vCPUs (Intel Xeon).", "r²SCAN+rVV10 single point on a slab in our DFT code, with a search for lower electronic states, 2 runs (72 to 85 atoms): 227 to 295 s each on 16 vCPUs (AMD EPYC, Intel Xeon).", "optB88-vdW single point on a slab in our DFT code, with a search for lower electronic states, 2 runs (72 to 85 atoms): 50 to 77 s each on 16 vCPUs (AMD EPYC, Intel Xeon).", "RPBE single point on a slab in our DFT code, with a search for lower electronic states, 2 runs (72 to 85 atoms): 46 to 48 s each on 16 vCPUs (AMD EPYC).", "rev-vdW-DF2 force constants of an adsorbate by finite differences in our DFT code, 3 runs (85 atoms): 490 to 595 s each on 16 vCPUs (AMD EPYC, Intel Xeon)."]}